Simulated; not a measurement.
{"property": "binding energies and charge levels of a defect pair", "host": "silicon", "formula": "Si", "space_group": "Fd-3m", "defect": "Bi on a site of Si next to a vacancy of Si", "symbol": "Bi_Si–v_Si", "method": "The defects' values and the gaps are calculated by DFT, and not measured. The main ones are the hybrid HSE06's, with r²SCAN's beside them where those were obtained. The program is the DFT code (and for some runs version 0.2.0), a plane-wave PAW code, at 420 eV, with one mean-value k-point in each supercell. In every functional the cell is held at r²SCAN's lattice, and the host's sites and the distances between them are r²SCAN's. At each charge r²SCAN relaxed many starts in the small cell (sites, bonds made or broken, spins and random moves), and the best of those in the main cell. HSE06 then relaxed the best few at the charges that might be stable, with further starts where a carrier might settle on one atom. In the main cell the lowest states' energies add r²SCAN's change from that k-point to a 2×2×2 mesh. Charged cells have Kumagai and Oba's correction (Phys. Rev. B 89, 195205), by our own code, with the static permittivity. Band edges are the perfect crystal's in the same functional, a hybrid's from a coarse mesh plus r²SCAN's change to a fine one, and they aren't shifted to the measured gap. As a check of the size, r²SCAN's lowest structures were relaxed again in the large cell. There is no spin–orbit coupling, dispersion term or vibrational energy. Each run's spin is collinear and fixed. Open shells with no net spin were tried only on dangling bonds in a covalent crystal, or where some moments had turned over by themselves. Holes on separate anions were mostly tried only with parallel spins, so their net spin is undecided.", "known_error": "Against 60 measured levels of pairs, most of them in Si and none a deep one in an oxide, this method's HSE06 missed by 0.09 eV on average and by at most 0.42, so close levels or spins may be in the wrong order, and 14 of the 60 came out metastable or at or beyond a band's edge. Against 18 measured binding energies HSE06 missed by 0.21 eV on average and by at most 0.74, nearly always binding too strongly. Other functionals' values weren't checked against measurements. Levels in wide-gap oxides and nitrides are probably less sure, since they move with the share of exact exchange. The large cell moved about 95% of r²SCAN's levels and bindings by 0.09 eV or less, though it tends to move a layered host's further. Searching 61 defects again, with three times the random moves, found a lower state in HSE06 for 5 of them, by 0.2 to 0.5 eV, and at 7 of 183 stable charges.", "definitions": "The two parts are nearest neighbours of their kinds of site, and an interstitial lies beside its partner or on an atom beside it. A binding energy is the separate parts' energy less the pair's, so it's positive where they attract. At a fixed charge the parts share it in the cheapest way that their counted states allow, which may leave a hole (h⁺) or an electron (e⁻) to the crystal. At a given Fermi level each has its own stable charge, and electrons come and go at that level. A neutral defect is the lowest of its neutral state and its charged ones with their carriers given to the crystal, at the band's edge or self-trapped. Each charge has the lowest sites, shape and spin that were found for it, so a level may join states on unlike sites. Levels are thermodynamic. Stable charges, structures and unlabelled values are HSE06's. A level at or just beyond an edge is of a localised state, and may lie inside the real gap, above all where HSE06's is too narrow. Another functional's values are for the same charges, from its own valence band, and may lie outside its own gap. They're left out where no such state was obtained in it, or its lowest isn't counted. A state isn't counted if a carrier has over 30% of its weight spread on the far half of the atoms, so shallow, hydrogen-like levels are missing, and such a donor or acceptor shows as charged across the gap. Nor is one in which the host breaks down at an extreme charge, by joining its anions with more holes than the parts bring or by further atoms leaving their sites, though most that have a milder charge's shape do count, as do most pairs with v_O at +2. Such states weren't searched in full. A state's energy is its cell's less the perfect cell's, with its electrons exchanged at the valence band's top and no reservoir for its atoms. Its nearest atoms are in Å from its middle. An atom's moment is the spin in its share of the cell, which can be a neighbour's dangling bond's. A small v is a vacancy.", "notes_with_values_in_HSE06_unless_they_name_another_method": ["Some of these results are doubtful; see the notes after them."], "band_gap_eV": {"HSE06": 1.14, "r2SCAN": 0.77}, "binding_energies": {"at_fixed_charge": [{"reaction": "Bi_Si(+1) + v_Si(0) → Bi_Si–v_Si(+1)", "binding_eV": {"HSE06": 1.38, "r2SCAN": 1.55, "r2SCAN_in_the_large_cell": 1.52}}, {"reaction": "Bi_Si(+1) + v_Si(-1) → Bi_Si–v_Si(0)", "binding_eV": {"HSE06": 1.9, "r2SCAN": 1.97, "r2SCAN_in_the_large_cell": 1.97}}, {"reaction": "Bi_Si(+1) + v_Si(-2) → Bi_Si–v_Si(-1)", "binding_eV": {"HSE06": 2.14, "r2SCAN": 2.21, "r2SCAN_in_the_large_cell": 2.18}}], "by_fermi_level_in_HSE06": [{"fermi_level": "the valence band's top", "reaction": "Bi_Si(+1) + v_Si(+2) + 2 e⁻ → Bi_Si–v_Si(+1)", "binding_eV": {"HSE06": 1.14}}, {"fermi_level": "mid-gap", "reaction": "Bi_Si(+1) + v_Si(0) + e⁻ → Bi_Si–v_Si(0)", "binding_eV": {"HSE06": 1.76}}, {"fermi_level": "the conduction band's bottom", "reaction": "Bi_Si(0) + v_Si(-2) → Bi_Si–v_Si(-1) + e⁻", "binding_eV": {"HSE06": 2.1}}], "between_neutral_defects_in_HSE06": {"binding_eV": {"HSE06": 2.29}, "with_their_carriers_in_the_crystal": []}}, "stable_charges_in_HSE06": [1, 0, -1], "charge_transition_levels": [{"transition": "(+1/0)", "above_valence_band_eV": {"HSE06": 0.19, "r2SCAN": 0.04, "r2SCAN_in_the_large_cell": 0.03}, "below_conduction_band_in_HSE06_eV": 0.95}, {"transition": "(0/-1)", "above_valence_band_eV": {"HSE06": 0.75, "r2SCAN": 0.56, "r2SCAN_in_the_large_cell": 0.54}, "below_conduction_band_in_HSE06_eV": 0.39}], "levels_at_or_just_beyond_an_edge_in_HSE06": [{"transition": "(+2/+1)", "above_valence_band_eV": {"HSE06": -0.01, "r2SCAN": -0.14, "r2SCAN_in_the_large_cell": -0.08}, "below_conduction_band_in_HSE06_eV": 1.16}, {"transition": "(-1/-2)", "above_valence_band_eV": {"HSE06": 1.14, "r2SCAN": 0.89, "r2SCAN_in_the_large_cell": 0.88}, "below_conduction_band_in_HSE06_eV": 0.01}], "parts_alone": {"Bi_Si": {"stable_charges_in_HSE06": [1, 0], "charge_transition_levels": [{"transition": "(+1/0)", "above_valence_band_eV": {"HSE06": 1.1}, "below_conduction_band_in_HSE06_eV": 0.04}]}, "v_Si": {"stable_charges_in_HSE06": [2, 1, 0, -1, -2], "charge_transition_levels": [{"transition": "(+2/+1)", "above_valence_band_eV": {"HSE06": 0.09, "r2SCAN": -0.12, "r2SCAN_in_the_large_cell": -0.12}, "below_conduction_band_in_HSE06_eV": 1.05}, {"transition": "(+1/0)", "above_valence_band_eV": {"HSE06": 0.15, "r2SCAN": 0.06, "r2SCAN_in_the_large_cell": 0.08}, "below_conduction_band_in_HSE06_eV": 1.0}, {"transition": "(0/-1)", "above_valence_band_eV": {"HSE06": 0.71, "r2SCAN": 0.46, "r2SCAN_in_the_large_cell": 0.48}, "below_conduction_band_in_HSE06_eV": 0.43}, {"transition": "(-1/-2)", "above_valence_band_eV": {"HSE06": 0.99, "r2SCAN": 0.79, "r2SCAN_in_the_large_cell": 0.75}, "below_conduction_band_in_HSE06_eV": 0.16}]}}, "states": [{"method": "HSE06, with r²SCAN's change to the finer mesh in its energy", "charge": 3, "stable_for_fermi_levels_eV": null, "net_spin_μB": 0, "structure": "One Bi lies 0.69 Å from a 4-fold site of Si, with 5 Si at 2.72 to 3.47 Å. A 4-fold site of Si is empty, 1.67 Å from the Bi.", "energy_eV": {"HSE06": -11123.773}, "of_which_Kumagai_Oba_correction_eV": 0.836}, {"method": "HSE06, with r²SCAN's change to the finer mesh in its energy", "charge": 2, "stable_for_fermi_levels_eV": null, "net_spin_μB": 1, "structure": "One Bi lies 0.67 Å from a 4-fold site of Si, with 6 Si at 2.73 to 3.45 Å. A 4-fold site of Si is empty, 1.69 Å from the Bi. Its largest moments, in μB, are 0.19 on Si, 0.18 on Si and 0.18 on Si.", "energy_eV": {"HSE06": -11124.016}, "of_which_Kumagai_Oba_correction_eV": 0.372}, {"method": "HSE06, with r²SCAN's change to the finer mesh in its energy", "charge": 1, "stable_for_fermi_levels_eV": [0.0, 0.19], "net_spin_μB": 2, "structure": "One Bi lies 0.74 Å from a 4-fold site of Si, with 6 Si at 2.74 to 3.36 Å. A 4-fold site of Si is empty, 1.62 Å from the Bi. Its largest moments, in μB, are 0.46 on Si, 0.45 on Si, 0.12 on Si and 0.12 on Si.", "energy_eV": {"HSE06": -11124.028}, "of_which_Kumagai_Oba_correction_eV": 0.098, "nearest_atoms": ["Bi 0.46 0.48 -0.46", "Si 0.94 -1.83 1.86", "Si -1.86 -1.83 -0.95", "Si -1.88 0.99 1.88", "Si -0.54 2.26 -2.28", "Si 2.28 2.26 0.54", "Si 2.27 -0.57 -2.27"], "next_state_found": {"method": "HSE06, with r²SCAN's change to the finer mesh in its energy", "higher_by_eV": {"HSE06": 0.02}, "net_spin_μB": 0, "structure": "One Bi lies 0.55 Å from a 4-fold site of Si, with 6 Si at 2.69 to 3.45 Å. A 4-fold site of Si is empty, 1.81 Å from the Bi."}}, {"method": "HSE06, with r²SCAN's change to the finer mesh in its energy", "charge": 0, "stable_for_fermi_levels_eV": [0.19, 0.75], "net_spin_μB": 1, "structure": "One Bi lies 0.64 Å from a 4-fold site of Si, with 6 Si at 2.71 to 3.39 Å. A 4-fold site of Si is empty, 1.72 Å from the Bi. Its largest moments, in μB, are 0.46 on Si, 0.46 on Si and -0.39 on Si. With opposed moments it may be a broken-symmetry stand-in, in which case the true spin state and the gaps to other spins may differ.", "energy_eV": {"HSE06": -11123.836}, "of_which_Kumagai_Oba_correction_eV": 0, "nearest_atoms": ["Bi 0.50 0.49 -0.50", "Si -1.88 0.85 1.88", "Si -1.89 -1.83 -0.87", "Si 0.87 -1.83 1.89", "Si 2.27 -0.55 -2.27", "Si -0.56 2.26 -2.26", "Si 2.26 2.26 0.56"], "next_state_found": {"method": "HSE06, with r²SCAN's change to the finer mesh in its energy", "higher_by_eV": {"HSE06": 0.02}, "net_spin_μB": 3, "structure": "One Bi lies 0.77 Å from a 4-fold site of Si, with 6 Si at 2.75 to 3.25 Å. A 4-fold site of Si is empty, 1.58 Å from the Bi. Its largest moments, in μB, are 0.48 on Si, 0.48 on Si, 0.47 on Si, 0.13 on Si, 0.13 on Si and 0.13 on Si."}}, {"method": "HSE06, with r²SCAN's change to the finer mesh in its energy", "charge": -1, "stable_for_fermi_levels_eV": [0.75, 1.14], "net_spin_μB": 2, "structure": "One Bi lies 0.65 Å from a 4-fold site of Si, with 6 Si at 2.71 to 3.26 Å. A 4-fold site of Si is empty, 1.71 Å from the Bi. Its largest moments, in μB, are 0.35 on Si, 0.35 on Si and 0.35 on Si.", "energy_eV": {"HSE06": -11123.087}, "of_which_Kumagai_Oba_correction_eV": 0.089, "nearest_atoms": ["Bi 0.49 0.49 -0.49", "Si -1.80 -1.81 -0.79", "Si 0.79 -1.81 1.80", "Si -1.80 0.79 1.81", "Si -0.54 2.27 -2.27", "Si 2.27 2.27 0.54", "Si 2.27 -0.54 -2.27"], "next_state_found": {"method": "HSE06, with r²SCAN's change to the finer mesh in its energy", "higher_by_eV": {"HSE06": 0.05}, "net_spin_μB": 0, "structure": "One Bi lies 0.68 Å from a 4-fold site of Si, with 6 Si at 2.72 to 3.29 Å. A 4-fold site of Si is empty, 1.68 Å from the Bi. Its largest moments, in μB, are 0.46 on Si, -0.23 on Si and -0.21 on Si."}}, {"method": "HSE06, with r²SCAN's change to the finer mesh in its energy", "charge": -2, "stable_for_fermi_levels_eV": null, "net_spin_μB": 1, "structure": "One Bi lies 0.74 Å from a 4-fold site of Si, with 6 Si at 2.73 to 3.17 Å. A 4-fold site of Si is empty, 1.62 Å from the Bi. Its largest moments, in μB, are 0.26 on Si and 0.23 on Si.", "energy_eV": {"HSE06": -11121.951}, "of_which_Kumagai_Oba_correction_eV": 0.37}, {"method": "HSE06, with r²SCAN's change to the finer mesh in its energy", "charge": -3, "stable_for_fermi_levels_eV": null, "net_spin_μB": 0, "structure": "One Bi lies between the sites, with 6 Si at 2.89 Å. A 4-fold site of Si is empty, 1.18 Å from the Bi. A 4-fold site of Si is empty, 1.18 Å from the Bi. The two empty sites are 2.36 Å apart.", "energy_eV": {"HSE06": -11120.647}, "of_which_Kumagai_Oba_correction_eV": 0.834}], "search": {"charges_tried": [-5, -4, -3, -2, -1, 0, 1, 2, 3, 4, 5], "r2SCAN_relaxations_in_the_small_cell": 425, "r2SCAN_relaxations_in_the_main_cell": 65, "HSE06_relaxations": 27}, "host_crystal": {"lattice": "relaxed in r²SCAN", "primitive_cell_Å": ["0.0000 2.7221 -2.7221", "-2.7221 -2.7221 0.0000", "0.0000 2.7221 2.7221"], "atoms_Å": ["Si -2.0415 0.6805 -2.0416", "Si -0.6805 2.0416 2.0416"], "static_permittivity_in_r2SCAN_xx_yy_zz": [11.7, 11.7, 11.7], "supercells": {"small": {"atoms": 64, "nearest_image_Å": 10.9}, "main": {"atoms": 216, "nearest_image_Å": 16.3, "matrix": [[-3, -6, -3], [-3, 0, 3], [-3, 0, -3]], "k_point": [0.23, -0.23, -0.25]}, "large": {"atoms": 512, "nearest_image_Å": 21.8}}}, "notes_on_the_results": {"notes_with_values_in_HSE06_unless_they_name_another_method": ["Bi_Si–v_Si(+1) has another spin within 0.1 eV, so its spin is undecided.", "Bi_Si–v_Si(0) has another spin within 0.1 eV, so its spin is undecided.", "Bi_Si–v_Si(-1) has another spin within 0.1 eV, so its spin is undecided.", "v_Si(0) has another spin within 0.1 eV, so its spin is undecided.", "v_Si(-1) has another spin within 0.1 eV, so its spin is undecided.", "v_Si(-2) has more of the host's atoms off their sites than at 0, so its further carriers may be held by the rearranged host as much as by the defect."]}, "run_times": ["search of many r²SCAN relaxations, four at a time, in the small cell, 16 runs (63 to 64 atoms): 255 to 942 s each on 16 vCPUs (AMD EPYC).", "r²SCAN relaxation, in the main cell, 69 runs: 70 to 758 s each on 8 vCPUs (AMD EPYC).", "HSE06 band edges, in the primitive cell (2 atoms): 7 s on 32 vCPUs (AMD EPYC).", "r²SCAN band edges, in the primitive cell, 2 runs (2 atoms): 6 to 14 s each on 32 vCPUs (AMD EPYC).", "HSE06 relaxation, in the main cell, 28 runs: 7 to 50 s each on one H100.", "r²SCAN single point, in the main cell on 2×2×2 k-points, 34 runs: 87 to 402 s each on 16 vCPUs (AMD EPYC).", "r²SCAN single point, in the main cell, 14 runs: 53 to 217 s each on 8 vCPUs (AMD EPYC).", "r²SCAN relaxation, in the large cell: 113 s on 32 vCPUs (AMD EPYC).", "r²SCAN relaxation, in the large cell, 5 runs: 9 to 22 s each on one H100.", "r²SCAN relaxation, in the large cell, which ended unfinished: 516 s on 16 vCPUs (AMD EPYC).", "r²SCAN run in the DFT code that was repeated with more memory: 568 s on 60 vCPUs (Intel Xeon)."]}